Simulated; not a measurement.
{"formula": "Zr6SnN", "space_group": "R-3", "property": "electric field gradients and quadrupole couplings", "method": {"name": "r²SCAN", "program": "dft", "known_error": "In our tests on 74 crystals, 83 quadrupole couplings of various elements lay typically 10% from the measured ones, and within 25% four times in five, though small ones can be far off."}, "notes": ["The gradients are for atoms at rest. Vzz is the tensor's principal value of largest size. A coupling is the size of eQVzz/h, for the isotope's tabulated quadrupole moment Q (Stone, IAEA, INDC(NDS)-0833, 2021).", "Spin–orbit coupling is left out, which can move the gradients at and beside Sn. In our tests it moved some heavy elements' by next to nothing, and Bi's in Bi₂Se₃ by over half."], "caution": "Some of these results are doubtful; see the notes after them.", "structure": {"cell": {"a": 8.636, "c": 7.64}, "sites": [["Zr", "18f", 0.0873, 0.2521, 0.655], ["Sn", "3a", 0, 0, 0], ["N", "3b", 0, 0, 0.5]], "relaxed_in": "r²SCAN", "starting_structure": "a calculated one from the Alexandria database"}, "values": {"sites": {"Zr": {"Vzz_1e21_V_per_m2": -6.32, "asymmetry": 0.88, "isotope": "91Zr", "quadrupole_coupling_size_MHz": 26.9, "highest_NQR_line_MHz": 7.25}, "Sn": {"Vzz_1e21_V_per_m2": 6.03, "asymmetry": 0.0}, "N": {"Vzz_1e21_V_per_m2": 0.77, "asymmetry": 0.0, "Vzz_axis": "along c", "isotope": "14N", "quadrupole_coupling_size_MHz": 0.38, "highest_NQR_line_MHz": 0.285}}}, "ground_state": {"method": "r²SCAN", "program": "dft", "energy_above_hull_meV_per_atom": 51, "magnetic_order": "none"}, "notes_on_the_results": {"notes": ["By Löwdin's projections, N's p orbital along the axis of Vzz holds 1.40 electrons, and the two across it 1.41 each on average. These counts move charge from anions to cations, so they compare only between sites with like neighbours, and to about 0.03 electron. In our tests an imbalance of under 0.2 electron followed the gradient poorly.", "At Zr and Sn, a coarser mesh of k-points may change the gradient by up to a quarter, or by 0.04 × 10²¹ V/m² where it is small.", "Where the asymmetry is near 1, Vzz's sign and axis say little."]}, "run_times": {"this_property": ["r²SCAN single point with electric field gradients, 2 runs (8 atoms): 13 s (1,280 k-points) and 20 s (2,500 k-points) on 16 vCPUs (AMD EPYC).", "r²SCAN single point (8 atoms, 540 k-points): 20 s on 4 vCPUs (AMD EPYC).", "Together these used 10 vCPU-minutes."]}}